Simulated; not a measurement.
{"formula": "VWIr6", "space_group": "P-6m2", "property": "relaxed structure and formation energy", "method": {"name": "r²SCAN", "program": "dft", "known_error": "On alloys and other crystals with few anions or none in our tests, it missed measured formation enthalpies by 0.05 eV per atom and volumes by 1.5% on average. Its competing phases and elements may have used any of our builds. Put on one zero, their energies agreed within 0.13 meV per atom in nine of ten, but about one magnetic run in fifty ended in another state."}, "notes": ["A learned potential took the relaxation's first steps, and DFT finished it. No distortion of lower symmetry was looked for, except any that an order of spins or orbitals brings, so the crystal may be unstable against one.", "The values with spin–orbit coupling rest on a further run, with no atom moved. All the others leave it out.", "The hull is built from a list of measured and predicted phases of these elements, in the same method. Most of those were relaxed by a learned potential and then loosely by DFT, which in a few left the potential's cell as it was.", "In our tests the cohesive energies of 22 transition metals missed by 0.4 eV per atom on average, and a compound carries its elements' errors in proportion.", "The states at the Fermi level are averaged over about 0.1 eV.", "A label such as Ir1 counts that element's sites, in the structure's order.", "The formation energy is relative to bcc V, bcc W and fcc Ir.", "Our list of phases has no other structure of this formula, so none was compared."], "structure": {"cell": {"a": 5.47, "c": 4.361}, "sites": [["V", "1a", 0, 0, 0], ["W", "1d", "1/3", "2/3", 0.5], ["Ir", "3j", 0.5007, 0.4993, 0], ["Ir", "3k", 0.8343, 0.1657, 0.5]], "relaxed_in": "r²SCAN", "before_relaxation": {"source": "a calculated one from the Open Quantum Materials Database", "space_group": "P-6m2", "cell": {"a": 5.501, "c": 4.384}, "sites": [["V", "1a", 0, 0, 0], ["W", "1d", "1/3", "2/3", 0.5], ["Ir", "3j", 0.5008, 0.4992, 0], ["Ir", "3k", 0.8345, 0.1655, 0.5]]}}, "values": {"formation_energy_eV_per_atom": -0.469, "energy_above_hull_meV_per_atom": 0, "cohesive_energy_eV_per_atom": 7.39, "band_gap_eV": 0.0, "states_at_fermi_level_per_eV_per_atom": 0.48, "unenhanced_sommerfeld_coefficient_mJ_per_K2_per_mol_of_atoms": 1.14, "density_g_per_cm3": 20.39, "volume_Å3_per_atom": 14.13, "magnetic_order": "none", "formation_energy_with_spin_orbit_eV_per_atom": -0.461, "band_gap_with_spin_orbit_eV": 0.0, "states_at_fermi_level_with_spin_orbit_per_eV_per_atom": 0.47, "dimensions_of_bonding": 3, "is_polar": false, "nearest_neighbours_Å": {"Ir–Ir": 2.69, "V–Ir": 2.69, "W–Ir": 2.7}, "neighbours": {"V": "12 Ir (6 at 2.69 and 6 at 2.74 Å) [anticuboctahedron]", "W": "12 Ir (6 at 2.70 and 6 at 2.74 Å) [anticuboctahedron]", "Ir1": "8 Ir (4 at 2.69, 2 at 2.72 and 2 at 2.75 Å), 2 W at 2.70 Å and 2 V at 2.74 Å [anticuboctahedron]", "Ir2": "2 V at 2.69 Å, 8 Ir (4 at 2.69, 2 at 2.72 and 2 at 2.75 Å) and 2 W at 2.74 Å [anticuboctahedron]"}, "shortest_distances_of_other_pairs_Å": {"V–W": 3.84}, "lowest_mixture_of_other_formulas": [{"formula": "VIr3", "space_group": "P6_3/mmc", "share_of_atoms": 0.5, "formation_energy_eV_per_atom": -0.554, "structure_is_from": "the Materials Project"}, {"formula": "WIr3", "space_group": "P6_3/mmc", "share_of_atoms": 0.5, "formation_energy_eV_per_atom": -0.367, "structure_is_from": "the Materials Project"}], "energy_above_that_mixture_meV_per_atom": -8}, "notes_on_the_results": {"notes": ["The VIr₃ in the mixture lies 19 meV per atom below a measured form, which is in space group Pm-3m (COD 1538096).", "No lower state came from starting with parallel or opposed spins."]}, "run_times": {"relaxation_and_ground_state": ["The learned potential PET-OMat, first guess at the structure, which DFT may not use (8 atoms): 9 s on 4 vCPUs (AMD EPYC).", "r²SCAN single point, 8 runs: from 6 s (8 atoms, 384 k-points, light settings) to 40 s (16 atoms, 196 k-points, spin-polarised, light settings) on 4 vCPUs (AMD EPYC), summing to 2.3 min.", "r²SCAN single point, 2 runs (16 atoms, 192 k-points, spin-polarised, light settings): 20 to 28 s each on 16 vCPUs (AMD EPYC).", "r²SCAN relaxation (8 atoms, 441 k-points, 5 steps): 19 s on 4 vCPUs (AMD EPYC).", "r²SCAN relaxation (8 atoms, 972 k-points, 4 steps): 14 s on 16 vCPUs (AMD EPYC).", "r²SCAN single point with band energies (8 atoms, 441 k-points, bands at 166 k-points): 20 s on 4 vCPUs (AMD EPYC).", "r²SCAN single point with density of states (8 atoms, 189 k-points, 1,512-point k-mesh for the density of states): 12 s on 4 vCPUs (AMD EPYC).", "r²SCAN+SOC single point with density of states (8 atoms, 189 k-points, 1,512-point k-mesh for the density of states): 18 s on 16 vCPUs (AMD EPYC).", "Together these used 34 vCPU-minutes."]}}